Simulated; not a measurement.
{"pair": "Co–In", "atomic_numbers": [27, 49], "series": ["Short-range repulsion between Co and another atom", "Short-range repulsion between In and another atom"], "about": "The energy of two neutral atoms as they're pushed together, over that of the separate atoms in the same method. It sets how an ion scatters and slows in plasma etching, sputtering and implantation. Each value is that of the lowest electronic state found with the nuclei at rest. A real collision can be too fast to stay in that state, and can eject electrons, and in a solid the neighbours change the last few eV.", "method": "All-electron calculations in PySCF, spin-unrestricted, with scalar relativity (spin-free X2C), Gaussian nuclei, density fitting and no spin–orbit coupling. The basis is Dyall's uncontracted all-electron triple-zeta one, to which we added even-tempered diffuse functions, and d and f functions in its gaps. It has no counterpoise correction. Of the functionals, r²SCAN is the main one, and only ωB97M-V has a term for dispersion.", "search": "At each distance r²SCAN searched the spins and the numbers of filled σ, π, δ and φ orbitals, in the like double-zeta basis, with real orbitals and the symmetry C2v. It moved one electron at a time, tried the neighbouring distances' configurations and orbitals, and tried opposite spins on the two atoms. The other methods ranked up to twelve of its configurations within 2 eV of its lowest, in that basis. Its own lowest few and each of theirs were then run in the triple-zeta basis, where each method gives its lowest. They all start from r²SCAN's orbitals, so they can miss a state that it puts higher or lacks, as where Hartree–Fock would part the two spins further, or slide into another of the same symmetry. No solution's stability was tested, so one may be a saddle point, and too high. For each free atom, up to eight within 2 eV were run in every method. A d-block atom was also run from every high-spin filling of its s and d orbitals, and of their hybrids. Under about 100 eV, Hartree–Fock then made a like search of its own for the pair, and gives the lower of its two results. MP2 and CCSD(T) weren't run on that search's states.", "correlated_methods": "CCSD(T) is unrestricted MP2 in the triple-zeta basis, plus the difference between CCSD(T) and MP2 in the double-zeta one, without its highest empty orbitals. For the pair it's the lowest over the configurations that are lowest in r²SCAN, ωB97M-V or MP2. A run with an amplitude over 0.6 has broken down, and isn't counted, for the pair or for an atom. CCSD(T) also needs the same Hartree–Fock determinant in both bases. So under 100 eV it isn't given where a jump in the difference between their MP2 correlation energies suggests otherwise, as at about 0.2% of points. MP2 and CCSD(T) correlate the outer 22 of the 76 electrons, and are given only at distances where a gap still lies between those and the rest. In MP2 tests of four heavy pairs that freeze shallow shells, that raised the repulsion by up to 4% at 20 to 110 eV, and by up to 16% at a few eV.", "formulas": "ZBL, Kr–C and Molière aren't calculations of this pair. They're the general screened Coulomb formulas that simulators of sputtering and implantation use, with the last two on Firsov's screening length, as in SDTrimSP's manual (Mutzke et al., report IPP 2019-02).", "numerical_checks": "A sample of 89 pairs was searched again, about twice as widely. Atoms with open d shells are the hardest to search, and there is one such atom in 39 of those pairs, and two in 14. Of the sample's 1845 distances, the second search was over 0.05 eV lower at 5 (at worst by 0.08 eV, for Mg–La at 2.2 Å, or 4% of its energy of 2.11 eV), and the first at 4 (at worst by 0.12 eV, for Br–Zr at 2 Å, or 7.1% of its energy of -1.67 eV). At 24 test geometries of 12 pairs, a much finer grid, exact integrals on the same density, and dropping fewer nearly dependent functions each moved r²SCAN's repulsion by at most 0.004 eV, and at most 0.7%.", "lab_check": "This sort of pair hasn't been checked against measurements, which we have only for pairs of noble gases. Pairs of noble gases missed our check against 26 curves of 14 pairs, which were fitted to the scattering of fast beams between 1954 and 1974, and mostly come from one review (Leonas, Sov. Phys. Usp. 15, 266 (1973)). At the middles of those curves, from 0.4 to 78 eV, r²SCAN's closest approach is off by a mean 5.4% (the mark was 5%, the signed mean is +3.7% and the worst 13%), CCSD(T)'s by 5.4% and the ZBL formula's by 9.7%. In its changes between pairs, of a mean 0.61 Å, r²SCAN is off by 21% (the mark was a third), with the right sign in 219 of the 222 over 0.1 Å.", "doubts": ["CCSD(T) puts the free Co atom's configuration that is lowest in r²SCAN 0.7 eV over another. So the two methods' curves end in unlike atoms, and r²SCAN's last few eV are less sure, as are the formulas' errors against them.", "Some of these results are doubtful; see the notes after them."], "free_atoms_in_r²SCAN": {"Co": {"spin": 3, "highest_filled_level_eV": -4.22}, "In": {"spin": 1, "highest_filled_level_eV": -3.06}}, "energies_eV": [{"distance_Å": 0.3, "r²SCAN": 8351.3, "LDA": 8330.7, "PBE0": 8346.9, "ωB97M-V": 8351.8, "Hartree–Fock": 8360.7, "ZBL": 8487.7, "Kr–C": 8221.5, "Molière": 8627.5}, {"distance_Å": 0.35, "r²SCAN": 5626.2, "LDA": 5608.9, "PBE0": 5622.7, "ωB97M-V": 5626.8, "Hartree–Fock": 5634.5, "ZBL": 5713.0, "Kr–C": 5541.3, "Molière": 6069.3}, {"distance_Å": 0.4, "r²SCAN": 3917.1, "LDA": 3901.9, "PBE0": 3914.1, "ωB97M-V": 3918.0, "Hartree–Fock": 3924.5, "ZBL": 3978.3, "Kr–C": 3854.4, "Molière": 4405.7}, {"distance_Å": 0.45, "r²SCAN": 2825.3, "LDA": 2812.7, "PBE0": 2823.6, "ωB97M-V": 2827.2, "Hartree–Fock": 2833.7, "ZBL": 2846.9, "Kr–C": 2750.0, "Molière": 3270.7}, {"distance_Å": 0.5, "r²SCAN": 2052.6, "LDA": 2041.6, "PBE0": 2051.0, "ωB97M-V": 2053.6, "Hartree–Fock": 2060.9, "ZBL": 2083.1, "Kr–C": 2003.7, "Molière": 2468.6}, {"distance_Å": 0.6, "r²SCAN": 1080.7, "LDA": 1072.9, "PBE0": 1079.8, "ωB97M-V": 1081.9, "Hartree–Fock": 1086.9, "ZBL": 1174.9, "Kr–C": 1119.2, "Molière": 1456.3}, {"distance_Å": 0.7, "r²SCAN": 610.9, "LDA": 605.0, "PBE0": 610.6, "ωB97M-V": 612.2, "Hartree–Fock": 617.3, "ZBL": 698.3, "Kr–C": 658.8, "Molière": 887.2}, {"distance_Å": 0.8, "r²SCAN": 370.5, "LDA": 365.9, "PBE0": 370.7, "ωB97M-V": 372.2, "Hartree–Fock": 377.5, "MP2": 372.0, "CCSD(T)": 373.1, "ZBL": 431.5, "Kr–C": 403.2, "Molière": 552.5}, {"distance_Å": 0.9, "r²SCAN": 234.6, "LDA": 230.5, "PBE0": 235.1, "ωB97M-V": 236.4, "Hartree–Fock": 242.2, "MP2": 235.8, "CCSD(T)": 237.4, "ZBL": 274.8, "Kr–C": 254.0, "Molière": 349.7}, {"distance_Å": 1.0, "r²SCAN": 150.8, "LDA": 147.2, "PBE0": 151.4, "ωB97M-V": 152.3, "Hartree–Fock": 157.9, "MP2": 151.4, "CCSD(T)": 153.0, "ZBL": 179.5, "Kr–C": 163.6, "Molière": 224.1}, {"distance_Å": 1.1, "r²SCAN": 97.21, "LDA": 94.12, "PBE0": 97.78, "ωB97M-V": 98.52, "Hartree–Fock": 104.0, "MP2": 97.55, "CCSD(T)": 98.99, "ZBL": 119.8, "Kr–C": 107.1, "Molière": 145.1}, {"distance_Å": 1.2, "r²SCAN": 62.39, "LDA": 59.0, "PBE0": 63.21, "ωB97M-V": 63.83, "Hartree–Fock": 69.11, "MP2": 63.12, "CCSD(T)": 63.84, "ZBL": 81.43, "Kr–C": 71.03, "Molière": 94.76}, {"distance_Å": 1.3, "r²SCAN": 39.62, "LDA": 36.47, "PBE0": 40.65, "ωB97M-V": 41.22, "Hartree–Fock": 45.97, "MP2": 39.57, "CCSD(T)": 41.56, "ZBL": 56.34, "Kr–C": 47.58, "Molière": 62.3}, {"distance_Å": 1.4, "r²SCAN": 25.19, "LDA": 22.29, "PBE0": 26.17, "ωB97M-V": 26.7, "Hartree–Fock": 30.79, "MP2": 24.63, "CCSD(T)": 26.3, "ZBL": 39.6, "Kr–C": 32.13, "Molière": 41.21}, {"distance_Å": 1.5, "r²SCAN": 15.93, "LDA": 13.36, "PBE0": 16.91, "ωB97M-V": 17.37, "Hartree–Fock": 20.83, "MP2": 15.09, "CCSD(T)": 17.16, "ZBL": 28.24, "Kr–C": 21.84, "Molière": 27.4}, {"distance_Å": 1.6, "r²SCAN": 9.557, "LDA": 7.667, "PBE0": 10.51, "ωB97M-V": 10.93, "Hartree–Fock": 14.37, "MP2": 8.956, "CCSD(T)": 10.8, "ZBL": 20.41, "Kr–C": 14.92, "Molière": 18.29}, {"distance_Å": 1.8, "r²SCAN": 2.809, "LDA": 1.124, "PBE0": 3.682, "ωB97M-V": 4.058, "Hartree–Fock": 7.215, "MP2": -0.068, "CCSD(T)": 3.966, "ZBL": 11.04, "Kr–C": 7.057, "Molière": 8.25}, {"distance_Å": 2.0, "r²SCAN": -0.111, "LDA": -1.418, "PBE0": 0.521, "ωB97M-V": 0.803, "Hartree–Fock": 3.585, "MP2": -0.298, "CCSD(T)": 0.714, "ZBL": 6.21, "Kr–C": 3.384, "Molière": 3.767}, {"distance_Å": 2.2, "r²SCAN": -1.491, "LDA": -2.43, "PBE0": -0.909, "ωB97M-V": -0.642, "Hartree–Fock": 1.636, "MP2": -0.958, "CCSD(T)": -0.625, "ZBL": 3.604, "Kr–C": 1.64, "Molière": 1.737}], "closest_approach": {"about": "The turning point of a head-on collision with that energy in the centre-of-mass frame, by interpolating each method's energies.", "values": [{"energy_eV": 1, "distance_Å": {"r²SCAN": 1.905, "LDA": 1.807, "PBE0": 1.958, "ωB97M-V": 1.982, "MP2": 1.727, "CCSD(T)": 1.974, "ZBL": 2.707, "Kr–C": 2.338, "Molière": 2.344}, "formulas'_errors_in_%_of_r²SCAN's_distance": {"ZBL": 42.1, "Kr–C": 22.7, "Molière": 23.1}, "of_the_methods_but_Hartree–Fock": {"spread_in_%_of_r²SCAN's_distance": 13.4, "against_ZBL": "all stop the atoms closer together"}}, {"energy_eV": 3, "distance_Å": {"r²SCAN": 1.791, "LDA": 1.722, "PBE0": 1.832, "ωB97M-V": 1.85, "Hartree–Fock": 2.048, "MP2": 1.681, "CCSD(T)": 1.845, "ZBL": 2.27, "Kr–C": 2.033, "Molière": 2.059}, "formulas'_errors_in_%_of_r²SCAN's_distance": {"ZBL": 26.7, "Kr–C": 13.5, "Molière": 14.9}, "of_the_methods_but_Hartree–Fock": {"spread_in_%_of_r²SCAN's_distance": 9.4, "against_ZBL": "all stop the atoms closer together"}}, {"energy_eV": 10, "distance_Å": {"r²SCAN": 1.591, "LDA": 1.554, "PBE0": 1.61, "ωB97M-V": 1.619, "Hartree–Fock": 1.704, "MP2": 1.583, "CCSD(T)": 1.616, "ZBL": 1.833, "Kr–C": 1.706, "Molière": 1.751}, "formulas'_errors_in_%_of_r²SCAN's_distance": {"ZBL": 15.2, "Kr–C": 7.2, "Molière": 10.1}, "of_the_methods_but_Hartree–Fock": {"spread_in_%_of_r²SCAN's_distance": 4.1, "against_ZBL": "all stop the atoms closer together"}}, {"energy_eV": 30, "distance_Å": {"r²SCAN": 1.361, "LDA": 1.34, "PBE0": 1.369, "ωB97M-V": 1.373, "Hartree–Fock": 1.407, "MP2": 1.359, "CCSD(T)": 1.371, "ZBL": 1.482, "Kr–C": 1.418, "Molière": 1.478}, "formulas'_errors_in_%_of_r²SCAN's_distance": {"ZBL": 8.8, "Kr–C": 4.1, "Molière": 8.5}, "of_the_methods_but_Hartree–Fock": {"spread_in_%_of_r²SCAN's_distance": 2.4, "against_ZBL": "all stop the atoms closer together"}}, {"energy_eV": 100, "distance_Å": {"r²SCAN": 1.094, "LDA": 1.087, "PBE0": 1.095, "ωB97M-V": 1.097, "Hartree–Fock": 1.109, "MP2": 1.094, "CCSD(T)": 1.098, "ZBL": 1.146, "Kr–C": 1.117, "Molière": 1.187}, "formulas'_errors_in_%_of_r²SCAN's_distance": {"ZBL": 4.8, "Kr–C": 2.1, "Molière": 8.6}, "of_the_methods_but_Hartree–Fock": {"spread_in_%_of_r²SCAN's_distance": 1.0, "against_ZBL": "all stop the atoms closer together"}}, {"energy_eV": 300, "distance_Å": {"r²SCAN": 0.845, "LDA": 0.842, "PBE0": 0.846, "ωB97M-V": 0.847, "Hartree–Fock": 0.851, "MP2": 0.847, "CCSD(T)": 0.848, "ZBL": 0.88, "Kr–C": 0.863, "Molière": 0.934}, "formulas'_errors_in_%_of_r²SCAN's_distance": {"ZBL": 4.1, "Kr–C": 2.1, "Molière": 10.5}, "of_the_methods_but_Hartree–Fock": {"spread_in_%_of_r²SCAN's_distance": 0.7, "against_ZBL": "all stop the atoms closer together"}}, {"energy_eV": 1000, "distance_Å": {"r²SCAN": 0.613, "LDA": 0.612, "PBE0": 0.613, "ωB97M-V": 0.613, "Hartree–Fock": 0.614, "ZBL": 0.63, "Kr–C": 0.621, "Molière": 0.675}, "formulas'_errors_in_%_of_r²SCAN's_distance": {"ZBL": 2.8, "Kr–C": 1.2, "Molière": 10.2}, "of_the_methods_but_Hartree–Fock": {"spread_in_%_of_r²SCAN's_distance": 0.2, "against_ZBL": "all stop the atoms closer together"}}, {"energy_eV": 3000, "distance_Å": {"r²SCAN": 0.4407, "LDA": 0.44, "PBE0": 0.4406, "ωB97M-V": 0.4408, "Hartree–Fock": 0.4411, "ZBL": 0.4419, "Kr–C": 0.4368, "Molière": 0.4651}, "formulas'_errors_in_%_of_r²SCAN's_distance": {"ZBL": 0.3, "Kr–C": -0.9, "Molière": 5.5}, "of_the_methods_but_Hartree–Fock": {"spread_in_%_of_r²SCAN's_distance": 0.2, "against_ZBL": "all stop the atoms closer together"}}]}, "momentum_transfer_cross_section": {"about": "The classical scattering integral of 1 − cos θ over the impact area, at that energy in the centre-of-mass frame, by our own quadrature. A calculated curve counts only where it's positive, so the pair's attraction is left out. The nuclear stopping is the energy that the moving atom loses to one at rest, integrated over the impact area, and so is that area times half its loss in a head-on collision. It's for the elements' mean masses, and leaves out electronic stopping.", "values": [{"energy_eV": 100, "area_Å²": {"r²SCAN": 4.34, "LDA": 4.27, "PBE0": 4.36, "ωB97M-V": 4.37, "MP2": 4.39, "CCSD(T)": 4.38, "ZBL": 4.82, "Kr–C": 4.54, "Molière": 5.06}, "formulas'_errors_in_%_of_r²SCAN's_area": {"ZBL": 10.9, "Kr–C": 4.5, "Molière": 16.5}, "nuclear_stopping": {"Co on In": {"energy_in_the_laboratory_eV": 151, "eV_Å²": {"r²SCAN": 295.0, "ZBL": 327.0}}, "In on Co": {"energy_in_the_laboratory_eV": 295, "eV_Å²": {"r²SCAN": 574.0, "ZBL": 637.0}}}}, {"energy_eV": 300, "area_Å²": {"r²SCAN": 2.71, "LDA": 2.69, "PBE0": 2.71, "ωB97M-V": 2.72, "MP2": 2.72, "CCSD(T)": 2.72, "ZBL": 2.91, "Kr–C": 2.8, "Molière": 3.24}, "formulas'_errors_in_%_of_r²SCAN's_area": {"ZBL": 7.6, "Kr–C": 3.4, "Molière": 19.5}, "nuclear_stopping": {"Co on In": {"energy_in_the_laboratory_eV": 454, "eV_Å²": {"r²SCAN": 551.0, "ZBL": 593.0}}, "In on Co": {"energy_in_the_laboratory_eV": 884, "eV_Å²": {"r²SCAN": 1070.0, "ZBL": 1160.0}}}}, {"energy_eV": 1000, "area_Å²": {"r²SCAN": 1.45, "LDA": 1.44, "PBE0": 1.45, "ωB97M-V": 1.45, "ZBL": 1.55, "Kr–C": 1.5, "Molière": 1.78}, "formulas'_errors_in_%_of_r²SCAN's_area": {"ZBL": 7.0, "Kr–C": 3.7, "Molière": 23.0}, "nuclear_stopping": {"Co on In": {"energy_in_the_laboratory_eV": 1513, "eV_Å²": {"r²SCAN": 983.0, "ZBL": 1050.0}}, "In on Co": {"energy_in_the_laboratory_eV": 2948, "eV_Å²": {"r²SCAN": 1920.0, "ZBL": 2050.0}}}}, {"energy_eV": 3000, "area_Å²": {"r²SCAN": 0.781, "LDA": 0.779, "PBE0": 0.781, "ωB97M-V": 0.781, "ZBL": 0.798, "Kr–C": 0.777, "Molière": 0.906}, "formulas'_errors_in_%_of_r²SCAN's_area": {"ZBL": 2.1, "Kr–C": -0.5, "Molière": 16.0}, "nuclear_stopping": {"Co on In": {"energy_in_the_laboratory_eV": 4540, "eV_Å²": {"r²SCAN": 1590.0, "ZBL": 1620.0}}, "In on Co": {"energy_in_the_laboratory_eV": 8845, "eV_Å²": {"r²SCAN": 3100.0, "ZBL": 3160.0}}}}]}, "electronic_states": {"about": "In r²SCAN. The screening is the energy as a share of the bare nuclei's repulsion. The spin is the excess of electrons with one spin over those with the other, or 2S. Where S² is well over S(S + 1), the determinant mixes several spin states, and its spin needn't be the true ground state's. Other methods' spins are given where their lowest configuration's differs. A dipole is positive if the second atom's end is. The next configuration's energy is over the lowest's, and is given only where one that was run lies within 1 eV. It has to differ in its numbers of σ, π, δ or φ electrons, or of doubly filled orbitals.", "values": [{"distance_Å": 0.3, "screening": 0.132, "electrons": "30 σ, 32 π, 12 δ, 2 φ", "spin": 0, "S²": 1.0, "highest_filled_level_eV": -6.36, "dipole_D": 1.6, "spin_in_other_methods": {"LDA": 2, "PBE0": 2, "ωB97M-V": 2, "Hartree–Fock": 2}, "next_configuration_eV": 0.99, "starts_tried": 13}, {"distance_Å": 0.35, "screening": 0.103, "electrons": "30 σ, 33 π, 12 δ, 1 φ", "spin": 2, "S²": 2.01, "highest_filled_level_eV": -3.2, "dipole_D": 0.86, "next_configuration_eV": 0.3, "starts_tried": 17}, {"distance_Å": 0.4, "screening": 0.0822, "electrons": "30 σ, 34 π, 12 δ", "spin": 2, "S²": 2.07, "highest_filled_level_eV": -6.15, "dipole_D": 1.83, "starts_tried": 15}, {"distance_Å": 0.45, "screening": 0.0667, "electrons": "30 σ, 34 π, 12 δ", "spin": 2, "S²": 2.56, "highest_filled_level_eV": -6.06, "dipole_D": 0.89, "next_configuration_eV": 0.45, "starts_tried": 18}, {"distance_Å": 0.5, "screening": 0.0539, "electrons": "32 σ, 32 π, 12 δ", "spin": 0, "S²": 0.0, "highest_filled_level_eV": -5.21, "dipole_D": 1.39, "next_configuration_eV": 0.39, "starts_tried": 13}, {"distance_Å": 0.6, "screening": 0.034, "electrons": "32 σ, 32 π, 12 δ", "spin": 0, "S²": 0.0, "highest_filled_level_eV": -4.89, "dipole_D": 1.69, "starts_tried": 9}, {"distance_Å": 0.7, "screening": 0.0224, "electrons": "32 σ, 32 π, 12 δ", "spin": 0, "S²": 0.0, "highest_filled_level_eV": -4.81, "dipole_D": 2.25, "next_configuration_eV": 0.52, "starts_tried": 8}, {"distance_Å": 0.8, "screening": 0.0156, "electrons": "31 σ, 33 π, 12 δ", "spin": 2, "S²": 2.02, "highest_filled_level_eV": -4.77, "dipole_D": 0.61, "spin_in_other_methods": {"MP2": 0}, "next_configuration_eV": 0.61, "starts_tried": 16}, {"distance_Å": 0.9, "screening": 0.0111, "electrons": "30 σ, 34 π, 12 δ", "spin": 2, "S²": 2.05, "highest_filled_level_eV": -5.05, "dipole_D": -1.39, "spin_in_other_methods": {"Hartree–Fock": 4}, "next_configuration_eV": 0.32, "starts_tried": 16}, {"distance_Å": 1.0, "screening": 0.00792, "electrons": "30 σ, 34 π, 12 δ", "spin": 2, "S²": 2.02, "highest_filled_level_eV": -5.16, "dipole_D": -1.22, "spin_in_other_methods": {"Hartree–Fock": 4}, "next_configuration_eV": 0.56, "starts_tried": 17}, {"distance_Å": 1.1, "screening": 0.00561, "electrons": "30 σ, 34 π, 12 δ", "spin": 2, "S²": 2.02, "highest_filled_level_eV": -4.99, "dipole_D": -1.35, "next_configuration_eV": 0.17, "starts_tried": 19}, {"distance_Å": 1.2, "screening": 0.00393, "electrons": "32 σ, 32 π, 12 δ", "spin": 0, "S²": 0.0, "highest_filled_level_eV": -4.16, "dipole_D": -0.85, "spin_in_other_methods": {"PBE0": 2, "ωB97M-V": 2, "Hartree–Fock": 2, "MP2": 2}, "next_configuration_eV": 0.01, "starts_tried": 18}, {"distance_Å": 1.3, "screening": 0.0027, "electrons": "32 σ, 32 π, 12 δ", "spin": 0, "S²": 0.12, "highest_filled_level_eV": -4.03, "dipole_D": -1.17, "spin_in_other_methods": {"Hartree–Fock": 4, "MP2": 2, "CCSD(T)": 2}, "next_configuration_eV": 0.5, "starts_tried": 18}, {"distance_Å": 1.4, "screening": 0.00185, "electrons": "32 σ, 32 π, 12 δ", "spin": 0, "S²": 0.41, "highest_filled_level_eV": -3.96, "dipole_D": -0.79, "spin_in_other_methods": {"Hartree–Fock": 4}, "next_configuration_eV": 0.37, "starts_tried": 20}, {"distance_Å": 1.5, "screening": 0.00125, "electrons": "33 σ, 32 π, 11 δ", "spin": 2, "S²": 2.1, "highest_filled_level_eV": -4.08, "dipole_D": 0.39, "spin_in_other_methods": {"LDA": 0, "Hartree–Fock": 4, "MP2": 0, "CCSD(T)": 0}, "next_configuration_eV": 0.1, "starts_tried": 21}, {"distance_Å": 1.6, "screening": 0.000803, "electrons": "33 σ, 32 π, 11 δ", "spin": 2, "S²": 2.12, "highest_filled_level_eV": -4.21, "dipole_D": 0.36, "spin_in_other_methods": {"Hartree–Fock": 4}, "next_configuration_eV": 0.57, "starts_tried": 21}, {"distance_Å": 1.8, "screening": 0.000265, "electrons": "33 σ, 32 π, 11 δ", "spin": 2, "S²": 2.23, "highest_filled_level_eV": -4.03, "dipole_D": 0.18, "spin_in_other_methods": {"Hartree–Fock": 6, "MP2": 0}, "next_configuration_eV": 0.58, "starts_tried": 23}, {"distance_Å": 2.0, "screening": -1.17e-05, "electrons": "33 σ, 32 π, 11 δ", "spin": 2, "S²": 2.05, "highest_filled_level_eV": -4.17, "dipole_D": 0.0, "next_configuration_eV": 0.36, "starts_tried": 27}, {"distance_Å": 2.2, "screening": -0.000172, "electrons": "33 σ, 32 π, 11 δ", "spin": 2, "S²": 2.11, "highest_filled_level_eV": -4.25, "dipole_D": -0.13, "next_configuration_eV": 0.25, "starts_tried": 26}]}, "convergence_with_the_basis": [{"distance_Å": 0.45, "r²SCAN_eV": {"double_zeta": 2868.3, "triple_zeta": 2825.3, "quadruple_zeta": 2816.5}, "triple_over_quadruple_in_%": 0.3}, {"distance_Å": 0.9, "r²SCAN_eV": {"double_zeta": 239.0, "triple_zeta": 234.6, "quadruple_zeta": 233.9}, "triple_over_quadruple_in_%": 0.3}, {"distance_Å": 1.4, "r²SCAN_eV": {"double_zeta": 25.54, "triple_zeta": 25.19, "quadruple_zeta": 25.15}, "triple_over_quadruple_in_%": 0.2}, {"distance_Å": 1.8, "r²SCAN_eV": {"double_zeta": 2.876, "triple_zeta": 2.809, "quadruple_zeta": 2.815}, "triple_over_quadruple_in_%": -0.2}], "against_VASP": {"about": "How close VASP's PAW files can come. These are other runs than those above: r²SCAN without spin and with Fermi smearing of 0.3 eV, for the pair and its atoms, so that both codes treat spin and occupations alike. The values are free energies. VASP had its PBE-made files, a cubic box of 11 Å and the stated cutoff. Its error is against PySCF with all electrons, and includes those of its frozen cores, its overlapping spheres, its cutoff and its box, and that of PySCF's basis. The box's reached 3.5% in tests with Cs, at 3 eV. VASP's error is given as a percentage only where the all-electron repulsion is over 3 eV. A null is a run that didn't converge or finish, as VASP's may not where its spheres overlap far.", "values": [{"distance_Å": 1.0, "all_electrons_eV": 149.6, "VASP_eV": {"Co and In at 400 eV": 4.66, "Co_pv and In_d at 400 eV": 35.4, "Co_sv_GW and In_sv_GW at 900 eV": 164.9}, "error_in_%": {"Co and In at 400 eV": -96.9, "Co_pv and In_d at 400 eV": -76.3, "Co_sv_GW and In_sv_GW at 900 eV": 10.2}}, {"distance_Å": 1.1, "all_electrons_eV": 95.86, "VASP_eV": {"Co and In at 400 eV": -0.306, "Co_pv and In_d at 400 eV": 21.2, "Co_sv_GW and In_sv_GW at 900 eV": 98.21}, "error_in_%": {"Co and In at 400 eV": -100.3, "Co_pv and In_d at 400 eV": -77.9, "Co_sv_GW and In_sv_GW at 900 eV": 2.4}}, {"distance_Å": 1.2, "all_electrons_eV": 60.79, "VASP_eV": {"Co and In at 400 eV": -1.656, "Co_pv and In_d at 400 eV": 17.05, "Co_sv_GW and In_sv_GW at 900 eV": 60.5}, "error_in_%": {"Co and In at 400 eV": -102.7, "Co_pv and In_d at 400 eV": -71.9, "Co_sv_GW and In_sv_GW at 900 eV": -0.5}}, {"distance_Å": 1.3, "all_electrons_eV": 38.2, "VASP_eV": {"Co and In at 400 eV": -1.254, "Co_pv and In_d at 400 eV": 15.48, "Co_sv_GW and In_sv_GW at 900 eV": 37.89}, "error_in_%": {"Co and In at 400 eV": -103.3, "Co_pv and In_d at 400 eV": -59.5, "Co_sv_GW and In_sv_GW at 900 eV": -0.8}}, {"distance_Å": 1.4, "all_electrons_eV": 23.79, "VASP_eV": {"Co and In at 400 eV": -0.34, "Co_pv and In_d at 400 eV": 13.53, "Co_sv_GW and In_sv_GW at 900 eV": 23.69}, "error_in_%": {"Co and In at 400 eV": -101.4, "Co_pv and In_d at 400 eV": -43.1, "Co_sv_GW and In_sv_GW at 900 eV": -0.4}}, {"distance_Å": 1.5, "all_electrons_eV": 14.53, "VASP_eV": {"Co and In at 400 eV": 0.365, "Co_pv and In_d at 400 eV": 10.73, "Co_sv_GW and In_sv_GW at 900 eV": 14.54}, "error_in_%": {"Co and In at 400 eV": -97.5, "Co_pv and In_d at 400 eV": -26.1, "Co_sv_GW and In_sv_GW at 900 eV": 0.1}}, {"distance_Å": 1.6, "all_electrons_eV": 8.489, "VASP_eV": {"Co and In at 400 eV": 0.591, "Co_pv and In_d at 400 eV": 7.548, "Co_sv_GW and In_sv_GW at 900 eV": 8.535}, "error_in_%": {"Co and In at 400 eV": -93.0, "Co_pv and In_d at 400 eV": -11.1, "Co_sv_GW and In_sv_GW at 900 eV": 0.5}}, {"distance_Å": 1.8, "all_electrons_eV": 1.948, "VASP_eV": {"Co and In at 400 eV": -0.07, "Co_pv and In_d at 400 eV": 2.138, "Co_sv_GW and In_sv_GW at 900 eV": 1.971}}, {"distance_Å": 2.0, "all_electrons_eV": -0.778, "VASP_eV": {"Co and In at 400 eV": -1.147, "Co_pv and In_d at 400 eV": -0.706, "Co_sv_GW and In_sv_GW at 900 eV": -0.768}}, {"distance_Å": 2.2, "all_electrons_eV": -1.815, "VASP_eV": {"Co and In at 400 eV": -1.876, "Co_pv and In_d at 400 eV": -1.787, "Co_sv_GW and In_sv_GW at 900 eV": -1.806}}]}, "notes_on_the_results": {"doubts": ["At 1.2, 1.4, 1.8 Å a coupled-cluster amplitude is over 0.25, so one determinant describes the pair poorly, and MP2 and CCSD(T) are less sure there.", "At 1.5, 1.6, 1.8 Å MP2 is over 1.5 eV and over 10% from CCSD(T), so its second order isn't enough there."]}, "run_times": ["a free atom's levels in PySCF, in r²SCAN and then Hartree–Fock, to choose its frozen core, 2 runs (1 atoms): 3 to 7 s each on 16 vCPUs (AMD EPYC).", "all-electron runs of a free atom in PySCF: a search of its configurations in r²SCAN, and then LDA, PBE0, ωB97M-V, Hartree–Fock, MP2 and CCSD(T), 2 runs (1 atoms): 30 to 96 s each on 16 vCPUs (AMD EPYC, Intel Xeon).", "all-electron runs of the pair at each distance in PySCF: a search of its configurations in r²SCAN, and then LDA, PBE0, ωB97M-V, Hartree–Fock, MP2 and CCSD(T) (2 atoms): 5,706 s on 32 vCPUs (AMD EPYC).", "a search of the pair's configurations, in all-electron Hartree–Fock in PySCF (2 atoms): 3,400 s on 16 vCPUs (Intel Xeon).", "all-electron runs of a free atom in PySCF, from each high-spin filling of its s and d orbitals: r²SCAN, LDA, PBE0, ωB97M-V, Hartree–Fock, MP2 and CCSD(T) (1 atoms): 125 s on 16 vCPUs (AMD EPYC).", "all-electron r²SCAN single points without spin in PySCF, of the pair and its atoms (2 atoms): 159 s on 16 vCPUs (AMD EPYC)."]}